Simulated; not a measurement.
{"step": "AlH(CH3)* → AlH* + CH3*", "face": "θ-CuAl₂(001)", "about": "Part of a network of reactions for the thermal atomic layer deposition of CuAl2 on itself. The slab was cut from the crystal at rev-vdW-DF2's lattice (a = 6.044, c = 4.870 Å), and is 7.1 Å thick, with its lowest 55% of atoms held and Al outermost. In rev-vdW-DF2 it had the lowest surface energy of 29 endings of 9 low-index faces that aren't polar, each in its smallest cell, at chemical potentials midway between those of the film's equilibria with its two neighbouring solids. In rev-vdW-DF2's tests of this slab with Cl, CO and an adatom, a finer k-mesh than the energies' moved an energy of adsorption by up to 0.07 eV (5.8%), a wider cell (where the site was the same) by 0.02 eV (1.8%), and more held layers by 0.10 eV (8.0%), where the percentages are of those energies' mean size. The film is taken to be this form of the crystal, though it may grow in another, or be amorphous.", "method": "Plane-wave PAW DFT in our DFT code. rev-vdW-DF2 made the structures and vibrations, from starts that learned potentials proposed, and r²SCAN+rVV10, optB88-vdW and RPBE are single points on those structures. optB88-vdW is close kin to rev-vdW-DF2, so their agreement shows little, and RPBE has no dispersion, so it binds large fragments too weakly. A star marks what is adsorbed. Each fragment is alone in its cell on a clean face, where a film that grows is crowded and rough. Energies are electronic, with no zero-point energy unless they say so. The slab is Al64Cu24, with its lowest 48 atoms held, in a cell of 1.46 nm² by 25 Å, with a dipole correction. Its k-mesh is 3×3 for structures and 3×3 for energies, which are extrapolated from a Gaussian smearing of 0.2 eV. Each energy had a search for lower electronic states. rev-vdW-DF2's also tested for a magnet, and the other methods have spin only where it found one. Wavenumbers are with the slab held still, so by the reduced mass the stretch of a bond to one of its atoms is too low, by up to about half where that atom is much the lighter. Reactants and products are each at their lowest found, and apart, from runs that aren't among those timed here. Atoms count as bonded within 1.22 times the sum of their covalent radii plus 0.1 Å, and hollows of different stacking aren't told apart.", "search": "The learned potential PET-MAD began 18 scans and 40 guesses with the bonds half made, and refined the lowest, which it also tried at 24 other places. Another learned potential climbed from 32 copies of the lowest tops. DFT tried 2 of the lowest paths, and a lower one may exist. Moves between sites and conformers are taken to be faster than the step. One calculator jumped between all these structures, which is the likely cause of any warning on its trajectory's energy.", "known_errors": ["Against 15 barriers of small molecules on Ru, Rh, Ir and NiAl, derived from measurements (three are those of functionals that match molecular beams, one of them RPBE), the mean absolute error was 0.41 eV (46% of the mean size) in rev-vdW-DF2, 0.50 (55%) in r²SCAN+rVV10, 0.35 (39%) in optB88-vdW and 0.16 (18%) in RPBE. On average rev-vdW-DF2 put the 7 from the gas 0.56 eV (77%) too low, the 5 splittings on the surface 0.29 eV (31%) too low and the 3 recombinations 0.28 eV (22%) too high. In rev-vdW-DF2, 29 differences between them of over 0.2 eV (0.87 on average) were 58% off, and 86% had the right sign. So rev-vdW-DF2 missed our pass mark (0.2 eV and 25%, with differences under 50% off and 85% right in sign). RPBE met it. Trends between faces are barely tested. No measured case had a halogen, a precursor or a large ligand, or was on Mo or a silicide.", "In all 26 whole reactions that were checked against tabulated enthalpies (of metal halides, carbonyls and RuO₄), all four methods put the way from the gaseous precursor to the film too far uphill, by a mean 1.6 to 1.9 eV a molecule (47% to 57% of the mean size). Their spread doesn't show this error, and how it's shared among the steps is unknown.", "A random 162 steps were searched again on PET-MAD alone, about three times as hard and from another seed. In rev-vdW-DF2 its top was over 0.1 eV lower (about 14% of a typical barrier) in 24, and that much higher in 11. Only 10 of the lower ones were converged saddles that lead to the products, and those were at most 0.5 eV lower.", "As a test of the program alone, VASP made r²SCAN+rVV10 single points on the same structures for 1099 steps of smaller fragments without spin. Its barriers differed from our DFT code's by a mean 0.004 eV (0.6% of their mean size), and by at most 0.03."], "outcome": "The top is a saddle that was converged on DFT's forces, with a negative curvature along its mode. DFT relaxations from its two sides gave the structures before and after it. Those could stop at 0.05 eV/Å, so either may be a shelf and no true minimum.", "top_above_the_reactants_eV": {"rev-vdW-DF2": 0.46, "r²SCAN+rVV10": 0.46, "optB88-vdW": 0.56, "RPBE": 0.66, "range": "0.20 eV, 37% of their mean size (0.10 eV without RPBE)"}, "reaction_energy_eV": {"rev-vdW-DF2": 0.14, "r²SCAN+rVV10": 0.21, "optB88-vdW": 0.2, "RPBE": 0.24, "range": "0.10 eV, 51% of their mean size (0.07 eV without RPBE)", "signs": "agree"}, "rates": {"about": "By transition-state theory, at kT/h over the highest in free energy of the top and the two sides, with no tunnelling, diffusion or count of equivalent paths. Where two fragments meet, a constant is per site, and is to be multiplied by both coverages. The adsorbate's atoms vibrate harmonically on a rigid slab, with imaginary modes and those under 50 cm⁻¹ raised to that, which understates the entropy of what is loosely bound.", "°C": [200, 300, 400], "forward": {"rev-vdW-DF2_zero_point_change_to_the_top_eV": -0.03, "rev-vdW-DF2_prefactor_over_the_top_at_300_°C_per_s": "1.0e+12", "log10_rate_constant_per_s": {"rev-vdW-DF2": [7.5, 8.3, 8.8], "r²SCAN+rVV10": [7.5, 8.3, 8.8], "optB88-vdW": [6.3, 7.3, 8.0], "RPBE": [5.3, 6.5, 7.3], "range": [2.2, 1.8, 1.5], "range_without_RPBE": [1.2, 1.0, 0.8]}}, "backward": {"rev-vdW-DF2_zero_point_change_to_the_top_eV": 0.0, "rev-vdW-DF2_prefactor_over_the_top_at_300_°C_per_s": "7.9e+11", "log10_rate_constant_per_s": {"rev-vdW-DF2": [8.5, 9.1, 9.5], "r²SCAN+rVV10": [9.3, 9.7, 10.0], "optB88-vdW": [8.0, 8.7, 9.2], "RPBE": [7.4, 8.2, 8.7], "range": [1.9, 1.5, 1.3], "range_without_RPBE": [1.3, 1.0, 0.8]}}}, "in_rev-vdW-DF2": {"apart": {"AlH(CH3)*": "Al to 3 Al; H to 1 Al", "AlH*": "Al to 4 Al and 1 Cu; H to 1 Al", "CH3*": "C to 1 Al"}, "along_the_path": {"before": {"eV_against_the_top_on_the_structures_mesh": -0.39, "parting_Al1–C2_Å": 1.98, "bonded": "Al to 4 Al and 1 Cu; H to 1 Al"}, "top": {"eV_against_the_top_on_the_structures_mesh": 0.0, "parting_Al1–C2_Å": 2.48, "bonded": "Al to 4 Al and 1 Cu; C to 1 Al; H to 1 Al"}, "after": {"eV_against_the_top_on_the_structures_mesh": -0.07, "parting_Al1–C2_Å": 3.19, "bonded": "Al to 4 Al and 1 Cu; C to 1 Al; H to 1 Al"}}, "at_the_top": {"bonds_to_the_slab_Å": {"Al1–Cu(s)": [2.55], "Al1–Al(s)": [2.68, 2.7, 2.75, 2.78], "C2–Al(s)": [2.1], "H6–Al(s)": [1.77]}, "own_bonds_Å": {"Al1–C2": 2.48, "C2–H3": 1.1, "C2–H4": 1.1, "C2–H5": 1.11, "Al1–H6": 1.77}, "bader_charge_e": -0.74, "bader_charges_e": {"Al1": 0.88, "C2": -0.82, "H3": 0.01, "H4": 0.01, "H5": 0.02, "H6": -0.83}, "work_function_eV": {"clean": 4.06, "with_it": 4.04}, "d_band_centre_of_the_bonded_atoms_when_clean_eV": -3.8, "largest_move_of_a_slab_atom_Å": 0.41, "wavenumbers_cm-1": "88i 131 138 171 207 208 380 511 651 667 1099 1154 1171 1382 1386 2863 2944 3007", "structure_Å": "Al1 0.00 0.00 1.58; C2 -1.88 -1.39 2.42; H3 -2.35 -0.59 3.00; H4 -1.00 -1.78 2.96; H5 -2.59 -2.25 2.42; H6 0.92 -1.50 1.75; Cu(s) -0.18 -0.12 -0.96; Al(s) -2.17 -1.17 0.35; Al(s) -1.29 1.94 0.22; Al(s) 0.85 -2.21 0.14; Al(s) 2.01 0.98 0.10"}}, "run_times": ["a search for a fragment's poses with the learned potential PET-MAD (94 atoms): 311 s on 16 vCPUs (AMD EPYC).", "a search for a step's saddles with the learned potential PET-MAD (94 atoms): 843 s on 16 vCPUs (AMD EPYC).", "rev-vdW-DF2 search for a saddle and its ends in our DFT code, with the learned potential PET-MAD choosing the steps (94 atoms): 954 s on 16 vCPUs (AMD EPYC).", "rev-vdW-DF2 relaxation of a slab in our DFT code (88 atoms): 45 s on 16 vCPUs (AMD EPYC).", "rev-vdW-DF2 single point on a slab in our DFT code, with a search for lower electronic states, 3 runs (88 to 94 atoms): 29 to 347 s each on 16 vCPUs (AMD EPYC).", "r²SCAN+rVV10 single point on a slab in our DFT code, with a search for lower electronic states, 2 runs (88 to 94 atoms): 112 to 198 s each on 16 vCPUs (AMD EPYC).", "optB88-vdW single point on a slab in our DFT code, with a search for lower electronic states, 2 runs (88 to 94 atoms): 32 to 65 s each on 16 vCPUs (AMD EPYC).", "RPBE single point on a slab in our DFT code, with a search for lower electronic states, 2 runs (88 to 94 atoms): 34 to 53 s each on 16 vCPUs (AMD EPYC).", "searches for saddles and their ends with a learned potential, and not DFT (94 atoms): 13 s on one shared H100.", "rev-vdW-DF2 force constants of an adsorbate by finite differences in our DFT code (94 atoms): 1,200 s on 16 vCPUs (AMD EPYC)."]}